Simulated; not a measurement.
{"title": "CH₃Cl breaking its C–Cl bond, on bare Pt(111)", "sort": "an etchant's dissociation", "process": "chemical etching, by neutral molecules or atoms in a vacuum, with no ions, light or solvent", "equation": "the surface + CH₃Cl(g) → CH₃ (on 1 Pt) + Cl (on 3 Pt)", "notation": "A star marks an atom that is bound to the rest of the solid, a dot a dangling bond, and (g) one molecule or atom in the gas.", "surface": "bare Pt(111).", "molecules": ["CH₃Cl, chloromethane"], "series": [{"series": "A molecule breaks one of its bonds on a bare surface (the surface: bare Pt(111))", "what_changes": "the etchant", "here": "CH₃Cl"}, {"series": "A molecule breaks one of its bonds on a bare surface (the etchant: CH₃Cl)", "what_changes": "the surface and its site", "here": "bare Pt(111)"}], "method": {"slab": "The slab was cut from the bulk crystal, with 4 atomic layers. The lowest 2 are held at the bulk's places. For this record DFT relaxed all but the 32 held atoms of the slab's 64 (Pt₆₄), in a periodic cell of 11.10 by 11.10 Å at 120° (1.07 nm²) that is 25 Å high.", "dft": "Plane-wave PAW DFT, with a cutoff of 570 eV (around which the plane waves fade out), a 3×3 mesh of k-points centred on Γ, Gaussian smearing of 0.2 eV and a dipole correction. Each gas is one molecule in a box, at the same cutoff. Structures were converged on r²SCAN+rVV10's own forces, to 0.03 eV/Å unless a doubt says otherwise, by our optimiser, in which a learned potential only chooses the next point. Each energy is then a single point with a search for lower electronic states, magnetic ones included. The values in rev-vdW-DF2 and RPBE are such single points on r²SCAN+rVV10's structures, and not those methods' own minima or saddles. RPBE has no dispersion term, so can put a state that dispersion binds, as it does a large adsorbed molecule, far too high.", "search": "Paths were searched with the potential PET-MAD (PET-MAD-S 1.6, learned from r²SCAN without spin), with D3(BJ) added. From 2 choices of reacting atoms it relaxed 95 poses with the bonds half made, tried to climb from 16 of them to saddles, and drove the bonds from 10 other starts, and found 12 paths, repeats included. The choices were of these sorts: with only Cl drawn to Pt; with Cl drawn to Pt and C to Pt. 5 of the lowest paths were then tried in DFT. The record gives one that runs downhill from the gas if there is one, and otherwise the lowest, preferring those without side reactions. Each saddle has a negative curvature in DFT, and was followed down on both sides. A lower path, or another reaction altogether, may exist. Any barrier between the gas and the path's start wasn't searched for in DFT. Beside those counts, a second search from 30 new starts, with another learned potential, offered DFT two further paths. The path that is given came from it. The lowest product was sought from poses of the whole gas, and then by 410 relaxations in another learned potential, with the fragments set down at random sites or as in like cases' products. DFT relaxed 4 of the forms that those searches gave. The times that are listed leave out those searches' runs on the potentials.", "zero_point_terms": "They are harmonic, from the vibrations of 7 atoms at and around the reacting bonds, with all the others held.", "warnings": "The optimiser's points go through the program's interface for dynamics, which can warn of a trajectory's energy whenever the search jumps to an unrelated structure. A real change of electronic state at a given structure shows against its single point, and is then listed as a doubt."}, "known_errors": ["This sort of step hasn't been checked against measurements. Where 17 saddles from the same search were set against experiments, mostly for small molecules on silicon and metals, r²SCAN+rVV10's energy from the gas was off by 0.38 eV on average (70% of their mean size), and too low in 16. In a related check of 14 measured bonds of H, O, Cl and I atoms to metals, r²SCAN+rVV10 overbound by a mean 12% (28% in the four with a halogen), where RPBE erred by 5%.", "In a random 44 steps with a whole barrier, a harder search from another seed moved that by a mean 0.04 eV (3%), and lowered no highest saddle by over 0.05 eV, but in two it found only a barrier 0.3 or 0.5 eV (5 or 48%) higher. Of eight with a partial or stray path, it lowered one by 1.05 eV (75% of those barriers' mean). Of 11 with no barrier, it gave a saddle in one. ", "Energies are electronic ones, extrapolated to no smearing, with no zero-point, thermal or entropy terms and no spin–orbit coupling. They hold for this slab and coverage, and the slab's size wasn't varied for this case."], "doubts": ["Some of these results are doubtful; see the notes after them."], "reacting_bonds": {"mechanism_searched": "One C–Cl bond parts. The halves were drawn towards open atoms of the surface, but are free to end anywhere, or to part further.", "site_and_mechanism": "with Cl drawn to Pt and C to Pt", "bonds_to_break": ["Cl69–C65"], "pairs_that_the_search_drew_together": ["Pt49–Cl69", "Pt50–C65"]}, "outcome": "One saddle was found on the path.", "values": [{"quantity": "barrier", "definition": "The energy of the saddle less that of the path's start.", "eV": {"r²SCAN+rVV10": 1.27, "rev-vdW-DF2": 1.24, "RPBE": 1.44}, "agreement": "The slab's 2 methods with dispersion span 0.03 eV, or 2% of r²SCAN+rVV10's value.", "zero_point_term_to_add_eV": {"r²SCAN+rVV10": -0.08}}, {"quantity": "saddle's energy from the gas", "definition": "The energy of the saddle less that of the reactants apart. It's negative where the saddle lies below the gas's level.", "eV": {"r²SCAN+rVV10": 0.63, "rev-vdW-DF2": 0.76, "RPBE": 1.65}, "agreement": "The slab's 2 methods with dispersion agree on the sign, and span 0.13 eV, or 21% of r²SCAN+rVV10's value. RPBE, without dispersion, has the same sign as r²SCAN+rVV10.", "zero_point_term_to_add_eV": {"r²SCAN+rVV10": -0.06}}, {"quantity": "reverse barrier", "definition": "The energy of the saddle less that of the path's end.", "eV": {"r²SCAN+rVV10": 2.19, "rev-vdW-DF2": 1.92, "RPBE": 1.85}, "agreement": "The slab's 2 methods with dispersion span 0.27 eV, or 12% of r²SCAN+rVV10's value.", "zero_point_term_to_add_eV": {"r²SCAN+rVV10": -0.04}}, {"quantity": "largest rise", "definition": "Each method's own largest rise from one state to a later one, between the reactants and the products, among the states that it calculated. In r²SCAN+rVV10 it's from the path's start to the saddle.", "eV": {"r²SCAN+rVV10": 1.27, "rev-vdW-DF2": 1.24, "RPBE": 1.65}, "agreement": "The slab's 2 methods with dispersion span 0.03 eV, or 2% of r²SCAN+rVV10's value.", "zero_point_term_to_add_eV": {"r²SCAN+rVV10": -0.08}}, {"quantity": "adsorption energy", "definition": "The energy of the path's start less that of the reactants apart. It's negative where the gas binds, before it reacts. Only places near the reacting sites were searched.", "eV": {"r²SCAN+rVV10": -0.63, "rev-vdW-DF2": -0.47, "RPBE": 0.21}, "agreement": "The slab's 2 methods with dispersion agree on the sign, and span 0.16 eV, or 25% of r²SCAN+rVV10's value. RPBE, without dispersion, has the opposite sign to r²SCAN+rVV10.", "zero_point_term_to_add_eV": {"r²SCAN+rVV10": 0.02}}, {"quantity": "reaction energy", "definition": "The energy of the path's end less that of the reactants apart. It's negative where the step releases energy. The product is the minimum in which this path ends, and may not be the lowest.", "eV": {"r²SCAN+rVV10": -1.56, "rev-vdW-DF2": -1.15, "RPBE": -0.2}, "agreement": "The slab's 2 methods with dispersion agree on the sign, and span 0.41 eV, or 26% of r²SCAN+rVV10's value. RPBE, without dispersion, has the same sign as r²SCAN+rVV10.", "zero_point_term_to_add_eV": {"r²SCAN+rVV10": -0.02}}], "rate_constants": {"about": "log₁₀ of rates in s⁻¹ over one saddle at one site, by harmonic transition-state theory. Each takes its method's energies, and r²SCAN+rVV10's quantum vibrations of the atoms that the zero-point terms cover, with those under 50 cm⁻¹ raised to that. The spread is that of the methods with dispersion. It isn't the whole error, since tunnelling, other paths, anharmonic motion and the other atoms' entropy are left out. None is given where a barrier is too low for the theory, or from a molecule that the method binds by under 3kT. They haven't been checked against measurements, and aren't rates of growth or etching.", "tables": [{"of": "From the gas over the saddle. It's for a free site and an ideal gas at 1 Torr, and holds while adsorbed molecules mostly desorb again. None is given where they would mostly fill the site.", "rates": [{"celsius": 25, "log10_per_second": {"r²SCAN+rVV10": -8.2, "rev-vdW-DF2": -10.4, "RPBE": -25.4}, "spread_in_decades": 2.2}, {"celsius": 250, "log10_per_second": {"r²SCAN+rVV10": -3.6, "rev-vdW-DF2": -4.9, "RPBE": -13.5}, "spread_in_decades": 1.3}, {"celsius": 600, "log10_per_second": {"r²SCAN+rVV10": -1.0, "rev-vdW-DF2": -1.7, "RPBE": -6.8}, "spread_in_decades": 0.7}]}, {"of": "From the path's start over the saddle. The molecule can desorb instead, so this doesn't rank gases by how readily they react.", "rates": [{"celsius": 25, "log10_per_second": {"r²SCAN+rVV10": -8.1, "rev-vdW-DF2": -7.6, "RPBE": null}, "spread_in_decades": 0.5}, {"celsius": 250, "log10_per_second": {"r²SCAN+rVV10": 0.6, "rev-vdW-DF2": 0.9, "RPBE": null}, "spread_in_decades": 0.3}, {"celsius": 600, "log10_per_second": {"r²SCAN+rVV10": 5.3, "rev-vdW-DF2": 5.5, "RPBE": null}, "spread_in_decades": 0.2}]}, {"of": "Backwards from the path's end over the saddle.", "rates": [{"celsius": 25, "log10_per_second": {"r²SCAN+rVV10": -23.9, "rev-vdW-DF2": -19.3, "RPBE": -18.2}, "spread_in_decades": 4.6}, {"celsius": 250, "log10_per_second": {"r²SCAN+rVV10": -8.2, "rev-vdW-DF2": -5.6, "RPBE": -4.9}, "spread_in_decades": 2.6}, {"celsius": 600, "log10_per_second": {"r²SCAN+rVV10": 0.2, "rev-vdW-DF2": 1.8, "RPBE": 2.2}, "spread_in_decades": 1.6}]}]}, "notes": ["A separate search over sites and conformers found no product of this equation alone that lies more than 0.05 eV below this path's."], "states": {"about": "All of these are r²SCAN+rVV10's, unless a key names another method. An atom's number is its place in the cell, and a bonded neighbour is any atom within about 1.3 times the sum of the covalent radii, which at a saddle can be a mere contact. Energies count from the surface before the step, with any arriving gas far away. An imaginary wavenumber is from DFT's curvature along a direction that the optimiser's model gave, so its size is a lower limit. Stiff vibrations are the harmonic ones above 1300 cm⁻¹, of the atoms around the reacting bonds alone. Where a molecule has no bound empty level, its LUMO is a state of its box. A d band's centre is taken from 10 eV below the Fermi level to 5 eV above. The dipole is the whole cell's, and is positive where its positive end is on top.", "in_order": [{"state": "the surface before the step", "is": "a minimum", "bonded_neighbours_Å": {"Pt49": "9 Pt at 2.78 to 2.79", "Pt50": "9 Pt at 2.78 to 2.79"}, "bader_charges_e": {"Pt49": -0.05, "Pt50": -0.05}, "work_function_eV": 5.82, "d_band_centres_from_the_fermi_level_eV": {"Pt49": -2.43, "Pt50": -2.42}, "dipole_e_Å": 0.0}, {"state": "the arriving gas", "is": "a molecule of CH₃Cl", "lengths_Å": {"Cl69–C65": 1.78}, "stiff_vibrations_per_cm": [1374, 1478, 1478, 3072, 3169, 3170], "bonded_neighbours_Å": {"C65": "H66 1.09, H68 1.09, H67 1.09, Cl69 1.78", "Cl69": "C65 1.78"}, "bader_charges_e": {"C65": 0.17, "Cl69": -0.3}, "homo_lumo_gap_eV": {"r²SCAN+rVV10": 7.02}}, {"state": "the path's start", "is": "a minimum", "energy_eV": -0.63, "lengths_Å": {"Cl69–C65": 1.8, "Pt49–Cl69": 2.5, "Pt50–C65": 3.47}, "stiff_vibrations_per_cm": [1352, 1446, 1455, 3042, 3157, 3168], "bonded_neighbours_Å": {"Pt49": "Cl69 2.50, 9 Pt at 2.80 to 2.83", "Pt50": "9 Pt at 2.75 to 2.81", "C65": "H66 1.09, H67 1.09, H68 1.09, Cl69 1.80", "Cl69": "C65 1.80, Pt49 2.50"}, "bader_charges_e": {"Pt49": 0.04, "Pt50": -0.08, "C65": 0.12, "Cl69": -0.21, "sum over the atoms from the gas": 0.13}, "work_function_eV": 4.95, "dipole_e_Å": 0.51}, {"state": "the saddle", "is": "a saddle", "energy_eV": 0.63, "lengths_Å": {"Cl69–C65": 2.36, "Pt49–Cl69": 2.36, "Pt50–C65": 2.52}, "imaginary_wavenumber_per_cm": 564, "stiff_vibrations_per_cm": [1334, 1420, 3014, 3184, 3240], "bonded_neighbours_Å": {"Pt49": "Cl69 2.36, 9 Pt at 2.77 to 2.91", "Pt50": "9 Pt at 2.72 to 2.91", "C65": "H68 1.08, H67 1.08, H66 1.09", "Cl69": "Pt49 2.36"}, "bader_charges_e": {"Pt49": 0.1, "Pt50": -0.03, "C65": -0.08, "Cl69": -0.29, "sum over the atoms from the gas": -0.03}, "work_function_eV": 5.33, "dipole_e_Å": 0.29}, {"state": "the path's end", "is": "a minimum", "energy_eV": -1.56, "lengths_Å": {"Cl69–C65": 4.28, "Pt49–Cl69": 2.47, "Pt50–C65": 2.05}, "stiff_vibrations_per_cm": [1427, 1429, 3012, 3118, 3121], "bonded_neighbours_Å": {"Pt49": "Cl69 2.47, 9 Pt at 2.65 to 2.99", "Pt50": "C65 2.05, 9 Pt at 2.70 to 2.94", "C65": "H66 1.09, H68 1.09, H67 1.09, Pt50 2.05", "Cl69": "Pt53 2.46, Pt49 2.47, Pt52 2.48"}, "bader_charges_e": {"Pt49": 0.06, "Pt50": 0.1, "C65": -0.07, "Cl69": -0.33, "sum over the atoms from the gas": -0.32}, "work_function_eV": 5.42, "dipole_e_Å": 0.23, "other_bonds_since_the_reactants": "Pt52–Cl69 and Pt53–Cl69 formed"}]}, "structures": {"about": "Positions in Å of the reacting groups and the atoms that hold them, with the vacuum along +z. The minima and saddles are r²SCAN+rVV10's. The slab is periodic in its plane, so two bonded atoms may be printed a cell apart.", "the path's start": "Pt49 0.00 6.41 12.86; Pt50 -1.40 8.84 12.78; Pt52 1.40 3.99 12.78; Pt53 2.80 6.41 12.78; C65 -0.83 7.71 16.01; H66 -0.79 7.63 17.09; H67 -0.33 8.61 15.65; H68 -1.85 7.65 15.63; Cl69 0.07 6.30 15.36", "the saddle": "Pt49 0.00 6.36 12.88; Pt50 -1.45 8.88 12.84; Pt52 1.39 3.97 12.79; Pt53 2.79 6.41 12.78; C65 -1.16 8.40 15.29; H66 -1.44 8.89 16.23; H67 -0.25 8.74 14.83; H68 -1.90 7.75 14.85; Cl69 0.06 6.38 15.24", "the path's end": "Pt49 -0.10 6.46 12.78; Pt50 -1.40 8.84 13.01; Pt52 1.39 3.88 12.78; Pt53 2.89 6.47 12.79; C65 -1.37 8.85 15.07; H66 -1.93 9.72 15.42; H67 -0.33 8.90 15.39; H68 -1.84 7.92 15.41; Cl69 1.39 5.62 14.56"}, "notes_on_the_results": {"doubts": ["The program warned of the electronic state or energy of the surface before the step (unconfirmed nonmagnetic state).", "The program warned of the electronic state or energy of the path's start (unconfirmed nonmagnetic state).", "The program warned of the electronic state or energy of the saddle (unconfirmed nonmagnetic state).", "The program warned of the electronic state or energy of the path's end (unconfirmed nonmagnetic state)."]}, "run_times": ["search for the step's paths with the learned potential PET-MAD and D3(BJ) (69 atoms): 1,131 s on 16 vCPUs (AMD EPYC).", "starts for a second search with the learned potential PET-MAD and D3(BJ) (69 atoms): 179 s on 8 vCPUs (AMD EPYC).", "searches for saddles and their ends with a learned potential, and not DFT (69 atoms): 79 s on one shared H100.", "single points on a second search's paths with the learned potential PET-MAD and D3(BJ) (69 atoms): 34 s on 4 vCPUs (AMD EPYC).", "r²SCAN+rVV10 relaxation, with the learned potential PET-MAD choosing the steps, 7 runs (64 to 69 atoms): 194 to 389 s each on 16 vCPUs (AMD EPYC 9755, Intel Xeon, Intel Xeon 6975P-C, Intel Xeon Platinum 8488C).", "r²SCAN+rVV10 single point, with a search for lower electronic states, 10 runs (64 to 69 atoms): 1,779 to 3,935 s each on 16 vCPUs (AMD EPYC, AMD EPYC 9755, Intel Xeon, Intel Xeon 6975P-C).", "r²SCAN+rVV10 relaxation of a molecule in the DFT code, with the learned potential PET-MAD choosing the steps (5 atoms): 21 s on 8 vCPUs (AMD EPYC).", "r²SCAN+rVV10 single point of a molecule in the DFT code, with a search for lower electronic states (5 atoms): 24 s on 8 vCPUs (AMD EPYC).", "r²SCAN+rVV10 search for saddles and their ends in the DFT code, with the learned potential PET-MAD choosing the steps (69 atoms): 5,834 s on 16 vCPUs (Intel Xeon 6975P-C).", "rev-vdW-DF2 single point of a molecule in the DFT code, with a search for lower electronic states (5 atoms): 57 s on 8 vCPUs (Intel Xeon).", "RPBE single point of a molecule in the DFT code, with a search for lower electronic states (5 atoms): 32 s on 8 vCPUs (Intel Xeon).", "rev-vdW-DF2 single point, with a search for lower electronic states (64 atoms): 917 s on 16 vCPUs (AMD EPYC).", "RPBE single point, with a search for lower electronic states (64 atoms): 556 s on 16 vCPUs (Intel Xeon).", "rev-vdW-DF2 single points on 3 structures in the DFT code, with a search for lower electronic states (69 atoms): 3,738 s on 16 vCPUs (Intel Xeon).", "RPBE single points on 3 structures in the DFT code, with a search for lower electronic states (69 atoms): 2,549 s on 16 vCPUs (Intel Xeon).", "r²SCAN+rVV10 force constants by finite differences in the DFT code, 4 runs (64 to 69 atoms): 995 to 3,666 s each on 16 vCPUs (Intel Xeon, Intel Xeon 6975P-C).", "r²SCAN+rVV10 force constants by finite differences in the DFT code (5 atoms): 325 s on 8 vCPUs (Intel Xeon)."]}